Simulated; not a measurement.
{"formula": "Mg3InGa12", "space_group": "P4/mmm", "property": "plasma frequency and Fermi velocity", "method": {"name": "r²SCAN", "program": "The DFT code and BoltzTraP2 26.3.1", "known_error": "In our tests on 28 metals, its plasma frequencies missed the measured ones by 13% in the median and were mostly too high, most of all in the magnets Fe and FeSn, at 1.7 and 2.6 times the measured."}, "notes": ["BoltzTraP2 interpolated the bands from 3168 irreducible k-points. The sums over the Fermi surface are at 300 K, without spin–orbit coupling. The plasma frequency is Drude's, unscreened. All electrons are taken to have one mean free path λ, which isn't calculated. Correlations that make electrons heavier are left out."], "values": {"plasma_frequency_eV": 8.21, "rms_fermi_velocity_1e5_m_per_s": 11.8, "resistivity_times_mean_free_path_1e-16_ohm_m2": 9.15, "lowest_plasma_frequency_eV": 7.42, "highest_plasma_frequency_eV": 8.58, "resistivity_times_mean_free_path_along_best_axis_1e-16_ohm_m2": 8.48, "resistivity_times_mean_free_path_along_worst_axis_1e-16_ohm_m2": 10.9}, "structure": {"cell": {"a": 4.14, "c": 17.171}, "sites": [["Mg", "1a", 0, 0, 0], ["Mg", "2g", 0, 0, 0.2422], ["In", "1b", 0, 0, 0.5], ["Ga", "1c", 0.5, 0.5, 0], ["Ga", "1d", 0.5, 0.5, 0.5], ["Ga", "2h", 0.5, 0.5, 0.242], ["Ga", "4i", 0, 0.5, 0.1214], ["Ga", "4i", 0, 0.5, 0.3645]], "relaxed_in": "r²SCAN", "starting_structure": "a calculated one from the Alexandria database"}, "ground_state": {"method": "r²SCAN", "program": "dft", "energy_above_hull_meV_per_atom": 98, "magnetic_order": "none"}, "notes_on_the_results": {"notes": ["The plasma frequency is 8.58 eV in the ab plane and 7.42 along c, with a root mean square of 8.21. On their own k-mesh, these sums have 0.34 states per eV and atom at the Fermi level.", "The resistivity times λ is 8.48 × 10⁻¹⁶ Ω m² in the ab plane and 10.9 along c, with a harmonic mean of 9.15."]}, "run_times": {"this_property": ["r²SCAN single point with band energies, 13 runs (16 atoms, 196 k-points): from 6 s (bands at 40 k-points) to 86 s (bands at 1,056 k-points) on 16 vCPUs, summing to 8.1 min.", "BoltzTraP2, band interpolation and Boltzmann transport, 5 runs (16 atoms, 14 bands): from 20 s (40 irreducible k-points) to 44 s (1,200 irreducible k-points) on 4 vCPUs (Intel Xeon), summing to 2.5 min.", "BoltzTraP2, band interpolation and Boltzmann transport (16 atoms, 14 bands, 3,168 irreducible k-points): 69 s on 32 vCPUs (AMD EPYC).", "Together these used 2.9 vCPU-hours."]}}